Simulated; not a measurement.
{"series": "Responses to fields and strains: ZrO2 with 2n La on cation sites, n Si on cation sites and n anion vacancies, in a cell of 32 formula units, stress-free", "what_changes": "the number n", "about": "These values are gathered from the members' own records, and the series may have further members that aren't given here. A pair of members is compared in the methods that have both. The methods disagree on it if two put it in opposite orders, each by more than any stated margin, and it's otherwise too close to tell if one is within that margin. Signs are counted likewise. A percentage is null where the mean size is within the margin. Agreement between methods doesn't show that they're right.", "quantities": [{"quantity": "the polar phase's mean static permittivity", "methods_and_checks": ["DFT, for one domain at 0 K, from structures that the learned potential PET-MAD proposed. Each functional has its own relaxations. Against measurements, the static permittivity of stress-free cells in r²SCAN+rVV10 had errors of −31 to +145% (8 values) in HfO2 and its alloys and −11 to +27% (6 values) in ZrO2 and its alloys."], "members": [{"member": "n = 0 (Zr32O64)", "r²SCAN+rVV10": 25.0, "r²SCAN": 25.8, "PBEsol": 26.4, "LDA": 24.5, "HSE06": 24.8}, {"member": "n = 1 (Zr29La2SiO63)", "note": "In r²SCAN, LDA and HSE06 the polar cell lies 26 to 28% of the way from the pure phase to the tetragonal phase, so its piezoelectric constants can be far from an undistorted one's. In PBEsol and LDA the polar cell would deform if it were wholly free, so its permittivity is only that of a held cell.", "r²SCAN+rVV10": 30.9, "r²SCAN": 32.1, "LDA": 33.6, "HSE06": 29.4}, {"member": "n = 2 (Zr26La4Si2O62)", "note": "In every method the polar cell lies 26 to 28% of the way from the pure phase to the tetragonal phase, so its piezoelectric constants can be far from an undistorted one's. The polar phase's ions don't respond linearly to fields of ±1 MV/cm in r²SCAN+rVV10, so its linear values may hold only for much smaller ones.", "r²SCAN+rVV10": 28.0, "PBEsol": 34.8, "LDA": 35.6}]}, {"quantity": "the polar phase's e33, in C/m²", "methods_and_checks": ["DFT, for one domain at 0 K, from structures that the learned potential PET-MAD proposed. Each functional has its own relaxations. Signs are for an axis along the polarisation, as counted from the fluorite structure. This quantity wasn't checked against measurements in HfO2 or ZrO2."], "members": [{"member": "n = 0 (Zr32O64)", "r²SCAN+rVV10": -1.66, "r²SCAN": -1.48, "PBEsol": -1.56, "LDA": -1.78, "HSE06": -1.41}, {"member": "n = 1 (Zr29La2SiO63)", "note": "In r²SCAN, LDA and HSE06 the polar cell lies 26 to 28% of the way from the pure phase to the tetragonal phase, so its piezoelectric constants can be far from an undistorted one's. In PBEsol and LDA the polar cell would deform if it were wholly free.", "r²SCAN+rVV10": -1.49, "r²SCAN": -1.17, "HSE06": -1.03}, {"member": "n = 2 (Zr26La4Si2O62)", "note": "In every method the polar cell lies 26 to 28% of the way from the pure phase to the tetragonal phase, so its piezoelectric constants can be far from an undistorted one's. The polar phase's ions don't respond linearly to fields of ±1 MV/cm in r²SCAN+rVV10, so its linear values may hold only for much smaller ones.", "PBEsol": -2.46, "LDA": -2.47}]}, {"quantity": "the polar phase's d33 with its plane clamped, in pm/V", "methods_and_checks": ["DFT, for one domain at 0 K, from structures that the learned potential PET-MAD proposed. Each functional has its own relaxations. Signs are for an axis along the polarisation, as counted from the fluorite structure. This quantity wasn't checked against measurements in HfO2 or ZrO2."], "members": [{"member": "n = 0 (Zr32O64)", "r²SCAN+rVV10": -4.43, "r²SCAN": -3.9, "PBEsol": -4.29, "LDA": -4.76, "HSE06": -3.56}, {"member": "n = 1 (Zr29La2SiO63)", "note": "In r²SCAN, LDA and HSE06 the polar cell lies 26 to 28% of the way from the pure phase to the tetragonal phase, so its piezoelectric constants can be far from an undistorted one's. In PBEsol and LDA the polar cell would deform if it were wholly free. The polar phase's softest strain has a modulus of 4 GPa in r²SCAN+rVV10, 2 GPa in r²SCAN and 34 GPa in HSE06, so the constants d that involve it are uncertain.", "r²SCAN+rVV10": -6.15, "r²SCAN": -5.24, "HSE06": -2.92}, {"member": "n = 2 (Zr26La4Si2O62)", "note": "In every method the polar cell lies 26 to 28% of the way from the pure phase to the tetragonal phase, so its piezoelectric constants can be far from an undistorted one's. The polar phase's ions don't respond linearly to fields of ±1 MV/cm in r²SCAN+rVV10, so its linear values may hold only for much smaller ones.", "PBEsol": -8.71, "LDA": -7.94}]}, {"quantity": "the tetragonal phase's mean static permittivity", "methods_and_checks": ["DFT, for one domain at 0 K, from structures that the learned potential PET-MAD proposed. Each functional has its own relaxations. Against measurements, the static permittivity of stress-free cells in r²SCAN+rVV10 had errors of −31 to +145% (8 values) in HfO2 and its alloys and −11 to +27% (6 values) in ZrO2 and its alloys."], "members": [{"member": "n = 0 (Zr32O64)", "r²SCAN+rVV10": 48.7, "r²SCAN": 56.8, "PBEsol": 51.5, "LDA": 40.2, "HSE06": 52.3}, {"member": "n = 1 (Zr29La2SiO63)", "r²SCAN+rVV10": 35.7, "r²SCAN": 39.5, "PBEsol": 37.7, "LDA": 33.2, "HSE06": 38.8}, {"member": "n = 2 (Zr26La4Si2O62)", "note": "In every method the tetragonal cell has distorted with the cell's own period, and only 41 to 51% of the Hf and Zr that could have eight bonds keep them. That can halve its permittivity.", "r²SCAN+rVV10": 27.5, "r²SCAN": 28.7, "PBEsol": 28.3, "LDA": 26.4, "HSE06": 28.4}], "agreement": {"margin": 0.4, "all methods": {"on_each_member's_sign": {"agree": 3, "disagree": 0}, "on_each_pair's_order": {"agree": 3, "disagree": 0}}, "r²SCAN against r²SCAN+rVV10": {"on_each_member's_sign": {"agree": 3, "disagree": 0}, "on_each_pair's_order": {"agree": 3, "disagree": 0}, "mean_difference": 4.37, "mean_absolute_difference_as_percent_of_the_mean_size": 11.7}, "PBEsol against r²SCAN+rVV10": {"on_each_member's_sign": {"agree": 3, "disagree": 0}, "on_each_pair's_order": {"agree": 3, "disagree": 0}, "mean_difference": 1.87, "mean_absolute_difference_as_percent_of_the_mean_size": 5.0, "mean_absolute_difference_in_changes_between_members_as_percent_of_their_mean_size": 9.4}, "LDA against r²SCAN+rVV10": {"on_each_member's_sign": {"agree": 3, "disagree": 0}, "on_each_pair's_order": {"agree": 3, "disagree": 0}, "mean_difference": -4.03, "mean_absolute_difference_as_percent_of_the_mean_size": 10.8, "mean_absolute_difference_in_changes_between_members_as_percent_of_their_mean_size": 34.9}, "HSE06 against r²SCAN+rVV10": {"on_each_member's_sign": {"agree": 3, "disagree": 0}, "on_each_pair's_order": {"agree": 3, "disagree": 0}, "mean_difference": 2.53, "mean_absolute_difference_as_percent_of_the_mean_size": 6.8, "mean_absolute_difference_in_changes_between_members_as_percent_of_their_mean_size": 12.7}}}, {"quantity": "the monoclinic phase's mean static permittivity", "methods_and_checks": ["DFT, for one domain at 0 K, from structures that the learned potential PET-MAD proposed. Each functional has its own relaxations. Against measurements, the static permittivity of stress-free cells in r²SCAN+rVV10 had errors of −31 to +145% (8 values) in HfO2 and its alloys and −11 to +27% (6 values) in ZrO2 and its alloys."], "members": [{"member": "n = 0 (Zr32O64)", "r²SCAN+rVV10": 19.8, "r²SCAN": 20.1, "PBEsol": 20.6, "LDA": 19.5, "HSE06": 19.2}, {"member": "n = 1 (Zr29La2SiO63)", "note": "In r²SCAN+rVV10 the monoclinic cell lies 27% of the way from the pure phase to the tetragonal phase, so its permittivity can be far from an undistorted one's.", "r²SCAN+rVV10": 20.6, "r²SCAN": 20.8, "PBEsol": 21.1, "LDA": 20.3, "HSE06": 20.0}, {"member": "n = 2 (Zr26La4Si2O62)", "r²SCAN+rVV10": 20.5, "r²SCAN": 21.3, "PBEsol": 21.5, "LDA": 20.2, "HSE06": 21.6}], "agreement": {"margin": 0.2, "all methods": {"on_each_member's_sign": {"agree": 3, "disagree": 0}, "on_each_pair's_order": {"agree": 2, "disagree": 0, "too_close_to_tell": 1}}, "r²SCAN against r²SCAN+rVV10": {"on_each_member's_sign": {"agree": 3, "disagree": 0}, "on_each_pair's_order": {"agree": 2, "disagree": 0, "too_close_to_tell": 1}, "mean_difference": 0.433, "mean_absolute_difference_as_percent_of_the_mean_size": 2.1, "mean_absolute_difference_in_changes_between_members_as_percent_of_their_mean_size": 75.0}, "PBEsol against r²SCAN+rVV10": {"on_each_member's_sign": {"agree": 3, "disagree": 0}, "on_each_pair's_order": {"agree": 2, "disagree": 0, "too_close_to_tell": 1}, "mean_difference": 0.767, "mean_absolute_difference_as_percent_of_the_mean_size": 3.8, "mean_absolute_difference_in_changes_between_members_as_percent_of_their_mean_size": 62.5}, "LDA against r²SCAN+rVV10": {"on_each_member's_sign": {"agree": 3, "disagree": 0}, "on_each_pair's_order": {"agree": 2, "disagree": 0, "too_close_to_tell": 1}, "mean_difference": -0.3, "mean_absolute_difference_as_percent_of_the_mean_size": 1.5, "mean_absolute_difference_in_changes_between_members_as_percent_of_their_mean_size": 0.0}, "HSE06 against r²SCAN+rVV10": {"on_each_member's_sign": {"agree": 3, "disagree": 0}, "on_each_pair's_order": {"agree": 2, "disagree": 0, "too_close_to_tell": 1}, "mean_difference": -0.0333, "mean_absolute_difference_as_percent_of_the_mean_size": 3.8, "mean_absolute_difference_in_changes_between_members_as_percent_of_their_mean_size": 212.5}}}]}